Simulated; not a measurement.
{"formula": "LaGaO3", "space_group": "Pnma", "property": "relaxed structure and ground state", "method": {"name": "BLYP", "program": "dft", "in_general": "The crystal is relaxed with density functional theory in a plane-wave PAW code, using BLYP, a GGA functional, with spin. DFT starts from a learned potential's guess (PET-MAD or PET-OMat) where that lies near the starting structure, and from the starting structure too where the guess goes far. A few collinear magnetic orders are tried wherever a moment survives, and the relaxation keeps the starting symmetry unless such an order lowers it. All this is at 0 K, for perfectly ordered crystals, without zero-point energy, spin–orbit coupling, a Hubbard U or long-range dispersion forces."}, "structure": {"cell": {"a": 5.675, "b": 7.973, "c": 5.618}, "sites": [["La", "4c", 0.0378, 0.25, 0.4916], ["Ga", "4a", 0, 0, 0], ["O", "4c", -0.0184, 0.25, 0.9213], ["O", "8d", 0.2124, 0.5422, 0.7138]], "relaxed_in": "BLYP", "starting_structure": "a measured one from the Crystallography Open Database", "before_relaxation": {"space_group": "Pnma", "cell": {"a": 5.49, "b": 7.771, "c": 5.523}, "sites": [["La", "4c", 0.0175, 0.25, 0.4964], ["Ga", "4a", 0, 0, 0], ["O", "4c", 0.005, 0.25, 0.9335], ["O", "8d", 0.219, 0.5371, 0.72]]}}, "values": {"volume_Å3_per_atom": 12.71, "density_g_per_cm3": 6.71, "formation_energy_eV_per_atom": -2.687, "band_gap_eV": 2.99, "least_direct_gap_eV": 3.09, "magnetic_order": "none"}, "measured": ["Measured at an unlisted temperature: a = 5.490 Å, b = 7.771 Å and c = 5.523 Å (Vasylechko et al., Materials Research Bulletin 35, 333, 2000; COD 1526869). The relaxed volume is 7.9% larger. In the measured cell, the relaxed fractional coordinates put every atom within 0.15 Å of its measured place."], "notes_on_the_results": {"notes": ["Relaxed LaGaO₃: space group Pnma, 20 atoms in the primitive cell, 12.71 Å³ per atom, 6.71 g/cm³", "Neighbours: La has 10 O (8 at 2.43 to 2.82 and 2 at 3.19 to 3.22 Å) [2 more O at 3.40 Å]. Ga has 6 O (4 at 2.04 and 2 at 2.05 Å) [GaO₆ octahedron]. O1 has 2 Ga at 2.04 Å (154° apart) and 4 La (2 at 2.43 to 2.57 and 2 at 3.19 to 3.22 Å). O2 has 2 Ga at 2.04 and 2.05 Å (155° apart) and 3 La (1 at 2.47, 1 at 2.68 and 1 at 2.82 Å). The shortest La–Ga distance is 3.29 Å, La–La 3.93 Å and Ga–Ga 3.99 Å.", "Formation energy: −2.687 eV per atom, from double hcp La (space group P6_3/mmc), α-Ga (space group Cmce) and O₂ molecules.", "Magnetism: no moments survive from a start with parallel spins.", "Band gap (BLYP): 2.99 eV, indirect, from the zone-boundary point k = (0.5, 0, 0.5) to Γ. The least direct gap is 3.09 eV, at Γ. Here k is in the reciprocal axes of the conventional cell."]}, "run_times": {"this_calculation": ["BLYP single point, 2 runs (20 atoms): 9 s (150 k-points) and 10 s (36 k-points, spin-polarised) on 4 vCPUs (AMD EPYC).", "BLYP relaxation (20 atoms, 36 k-points, 10 steps): 38 s on 4 vCPUs (AMD EPYC).", "BLYP single point with band energies, 2 runs (20 atoms, 36 k-points): 6 s (bands at 8 k-points) and 15 s (bands at 71 k-points) on 4 vCPUs (AMD EPYC).", "Together these used 5.2 vCPU-minutes."]}}